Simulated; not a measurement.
{"formula": "LiGaSe2", "space_group": "Pna2_1", "property": "relaxed structure and ground state", "method": {"name": "LDA", "program": "dft", "in_general": "The crystal is relaxed with density functional theory in a plane-wave PAW code, using LDA, the local density approximation, with spin. DFT starts from a learned potential's guess (PET-MAD or PET-OMat) where that lies near the starting structure, and from the starting structure too where the guess goes far. A few collinear magnetic orders are tried wherever a moment survives, and the relaxation keeps the starting symmetry unless such an order lowers it. All this is at 0 K, for perfectly ordered crystals, without zero-point energy, spin–orbit coupling, a Hubbard U or long-range dispersion forces.", "caveats": ["Its PAW files were made for PBE, and in tests two programs' LDA formation energies typically differed by 0.01 eV per atom, and by 0.02 in oxides."]}, "structure": {"cell": {"a": 6.762, "b": 8.102, "c": 6.469}, "sites": [["Li", "4a", 0.0876, 0.1211, 0], ["Ga", "4a", 0.0742, 0.6259, 0.0039], ["Se", "4a", 0.0687, 0.6217, 0.374], ["Se", "4a", 0.0913, 0.132, 0.3836]], "relaxed_in": "LDA", "starting_structure": "a measured one from the Crystallography Open Database", "before_relaxation": {"space_group": "Pna2_1", "cell": {"a": 6.832, "b": 8.237, "c": 6.535}, "sites": [["Li", "4a", 0.09, 0.122, 0], ["Ga", "4a", 0.073, 0.6259, 0.0049], ["Se", "4a", 0.0661, 0.6186, 0.3727], ["Se", "4a", 0.0936, 0.1348, 0.3884]]}}, "values": {"volume_Å3_per_atom": 22.15, "density_g_per_cm3": 4.4, "formation_energy_eV_per_atom": -0.892, "band_gap_eV": 2.19, "least_direct_gap_eV": 2.19, "magnetic_order": "none"}, "measured": ["Measured at an unlisted temperature: a = 6.832 Å, b = 8.237 Å and c = 6.535 Å (Isaenko et al., Crystal Research and Technology 38, 379, 2003; COD 1531591). The relaxed volume is 3.6% smaller. In the measured cell, the relaxed fractional coordinates put every atom within 0.04 Å of its measured place."], "notes_on_the_results": {"notes": ["Relaxed LiGaSe₂: space group Pna2_1, 16 atoms in the primitive cell, 22.15 Å³ per atom, 4.40 g/cm³", "Neighbours: Li has 4 Se at 2.46 to 2.50 Å [LiSe₄ tetrahedron]. Ga has 4 Se (1 at 2.38, 2 at 2.39 and 1 at 2.40 Å) [GaSe₄ tetrahedron, angles 107 to 113°]. Se1 has 2 Ga at 2.38 and 2.40 Å and 2 Li at 2.46 and 2.47 Å. Se2 has 2 Ga at 2.39 Å and 2 Li at 2.48 and 2.50 Å. The shortest Li–Ga distance is 3.85 Å, Ga–Ga 3.93 Å and Li–Li 3.96 Å.", "Formation energy: −0.892 eV per atom, from bcc Li (space group Im-3m), α-Ga (space group Cmce) and trigonal Se (space group P3_121).", "Magnetism: no moments survive from a start with parallel spins.", "Band gap (LDA): 2.19 eV, direct, at Γ."]}, "run_times": {"this_calculation": ["LDA single point, 2 runs (16 atoms): 41 s (120 k-points) and 44 s (36 k-points, spin-polarised) on 4 vCPUs (AMD EPYC).", "LDA relaxation (16 atoms, 36 k-points, 5 steps): 35 s on 4 vCPUs (AMD EPYC).", "LDA single point with band energies (16 atoms, 36 k-points, bands at 66 k-points): 9 s on 16 vCPUs (AMD EPYC).", "LDA single point with band energies (16 atoms, 36 k-points, bands at 4 k-points): 29 s on 4 vCPUs (AMD EPYC).", "Together these used 12 vCPU-minutes."]}}